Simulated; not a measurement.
{"formula": "LiLuW2O8", "space_group": "P2/c", "property": "Bader charges", "method": {"name": "r²SCAN, with Bader's analysis of the density", "program": "our DFT code", "known_error": "In our tests on over 100 crystals, our DFT code's and VASP's mean charges of an element differed by 0.01 e in the median, and by about 0.3 e at most, in perchlorates, where our DFT code's match a calculation with all the electrons."}, "notes": ["Sites are numbered by element in the order of the structure's list, and are given only where an element's atoms differ by 0.05 e or more.", "A Bader charge is not an oxidation state: in a salt it's usually smaller, and in an alloy it also counts how the atoms share the space.", "Our own script averages the atoms' charges, and gives any maximum of the density on a bond between two like atoms of a non-metal or metalloid to those atoms.", "The values leave out spin–orbit coupling.", "The remaining notes are on the crystal's structure and ground state.", "In a wide-gap oxide of Ti, V, Nb, Ta, Mo or W, the gap in r²SCAN is typically 0 to 15% below the measured edge of absorption, by our tests."], "structure": {"cell": {"a": 4.96, "b": 5.863, "c": 10.825, "beta": 115.05}, "sites": [["Li", "2e", 0, 0.2271, 0.25], ["Lu", "2f", 0.5, 0.8178, 0.25], ["W", "4g", 0.2654, 0.32, 0.0153], ["O", "4g", 0.1575, 0.3934, 0.5983], ["O", "4g", 0.2283, 0.1258, 0.1335], ["O", "4g", 0.2809, 0.136, 0.8865], ["O", "4g", 0.3446, 0.4056, 0.3885]], "relaxed_in": "r²SCAN", "starting_structure": "a calculated one from the Materials Project"}, "values": {"mean_charges_e": {"Li": 0.92, "Lu": 2.3, "W": 3.1, "O": -1.18}, "charges_of_unlike_sites_e": {"O1": -1.26, "O2": -1.14, "O3": -1.13, "O4": -1.19}, "mean_basin_volumes_Å3": {"Li": 3.4, "Lu": 11.8, "W": 9.0, "O": 13.7}}, "ground_state": {"method": "r²SCAN", "program": "our DFT code", "energy_above_hull_meV_per_atom": 0, "magnetic_order": "none"}, "notes_on_the_results": {"notes": ["The remaining notes are on the crystal's structure and ground state.", "An estimate puts this formula's other structure higher. It rests on a stored DFT result in VASP's r²SCAN, shifted by a fit to the scale of our DFT code's r²SCAN. Only the shift depends on a structure that a learned potential relaxed."]}, "run_times": {"this_property": ["Our DFT code, r²SCAN single point with Bader charges (24 atoms, 140 k-points): 16 s on 16 vCPUs (AMD EPYC)."]}}